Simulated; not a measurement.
{"formula": "Ni2Co3Te3O16", "space_group": "Cm", "property": "band gap", "method": {"name": "HSE06, without phonons or spin–orbit coupling", "program": "dft", "known_error": "In our tests on 44 magnetic insulators of 3d metals, HSE06 missed the measured gap, mostly an edge of absorption, by 0.7 eV on average, and was usually too wide."}, "notes": ["The least direct gap is taken within one spin.", "HSE06 can hold up moments and open a false gap in a compound that is really a metal, as many with one d electron or a mixed valence are.", "HSE06 with spin–orbit coupling isn't set up here for magnets.", "Spin–orbit coupling, which is left out, may change this gap.", "Coordinates of k are in the reciprocal axes of the conventional cell.", "The remaining notes are on the crystal's structure and ground state.", "r²SCAN+U can choose the wrong magnetic order, or give one to a crystal that really has none."], "caution": "The crystal's structure or ground state is in some doubt; see the notes after the results.", "structure": {"cell": {"a": 10.228, "b": 5.91, "c": 9.033, "beta": 90.56}, "sites": [["Ni", "2a", 0, 0, 0], ["Ni", "2a", 0.323, 0, 0.5148], ["Co", "2a", 0.4827, 0, 0.227], ["Co", "4b", 0.065, 0.2487, 0.7269], ["Te", "2a", 0.8153, 0, 0.7287], ["Te", "4b", 0.2332, 0.2489, 0.2321], ["O", "2a", 0.1289, 0, 0.8317], ["O", "2a", 0.1639, 0, 0.3572], ["O", "2a", 0.3037, 0, 0.1091], ["O", "2a", 0.4927, 0, 0.6306], ["O", "2a", 0.6487, 0, 0.8363], ["O", "2a", 0.6591, 0, 0.3463], ["O", "2a", 0.8134, 0, 0.1174], ["O", "2a", 0.9818, 0, 0.6167], ["O", "4b", 0.0784, 0.2531, 0.1202], ["O", "4b", 0.2268, 0.2594, 0.6227], ["O", "4b", 0.3825, 0.2302, 0.3533], ["O", "4b", 0.4145, 0.2774, 0.8463]], "relaxed_in": "r²SCAN+U (U = 2.4 eV on Ni and 2.3 eV on Co)", "starting_structure": "a calculated one from the Alexandria database"}, "values": {"band_gap_eV": 1.2, "gap_type": "between opposite spins", "valence_top_at": "zone-boundary point k = (0.5, 0.5, 0)", "conduction_bottom_at": "zone-boundary point k = (1, 0, −0.5)", "least_direct_gap_eV": 1.42, "least_direct_gap_at": "zone-boundary point k = (1, 0, −0.5)", "band_gap_with_spin_orbit_eV": null, "sizes_of_the_largest_moments_within_atomic_spheres_μB": {"Co": 2.59, "Ni": 1.71, "O": 0.2}}, "ground_state": {"method": "r²SCAN+U", "program": "dft", "energy_above_hull_meV_per_atom": 160, "band_gap_eV": 0.39, "band_gap_with_spin_orbit_eV": 0.39, "magnetic_order": "ferrimagnetic"}, "notes_on_the_results": {"notes": ["The valence top is in the minority spin, and the conduction bottom in the other.", "The remaining notes are on the crystal's structure and ground state.", "The crystal's relaxation began in space group P1 with 24 atoms in the primitive cell, and ended within 0.03 Å of the higher symmetry of space group Cm.", "In rougher runs, whose k-points may differ, another magnetic order lies only 2.1 meV per Ni or Co atom above the one that is given, and has a gap in r²SCAN+U that is about 0.3 eV wider."]}, "run_times": {"this_property": ["HSE06 single point with band energies (24 atoms, 24 k-points, bands at 3 k-points, spin-polarised): 1.8 min on 16 vCPUs (AMD EPYC)."]}}